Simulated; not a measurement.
{"formula": "CsYbGeS3", "space_group": "Cmcm", "property": "relaxed structure and formation energy", "method": {"name": "r²SCAN+rVV10", "program": "dft", "known_error": "On compounds with a large volume per atom in our tests, it missed measured formation enthalpies by 0.06 eV per atom and volumes by 1.7% on average. Its competing phases and elements may have used any of our builds. Put on one zero, their energies agreed within 0.13 meV per atom in nine of ten, but about one magnetic run in fifty ended in another state."}, "notes": ["A learned potential took the relaxation's first steps, and DFT finished it. No distortion of lower symmetry was looked for, except any that an order of spins or orbitals brings, so the crystal may be unstable against one.", "The values with spin–orbit coupling rest on a further run, with no atom moved and the spins started along c. All the others leave it out.", "The hull is built from a list of measured and predicted phases of these elements, in the same method. Most of those were relaxed by a learned potential and then loosely by DFT, which in a few left the potential's cell as it was.", "A label such as S1 counts that element's sites, in the structure's order.", "The formation energy is relative to bcc Cs, fcc Yb, diamond Ge and orthorhombic S₈.", "Our list of phases has no other structure of this formula, so none was compared.", "r²SCAN binds trivalent Yb too weakly, by about 0.6 eV for each Yb atom beyond its usual error, and divalent YbCl₂ by 0.4, in our tests against measurement. It also puts Yb's filled 4f levels too high, which narrows the gap of a compound of divalent Yb or closes it."], "caution": "Some of these results are doubtful; see the notes after them.", "structure": {"cell": {"a": 4.468, "b": 14.524, "c": 10.522}, "sites": [["Cs", "4c", 0, 0.2578, 0.25], ["Yb", "4a", 0, 0, 0], ["Ge", "4c", 0, 0.5195, 0.25], ["S", "4c", 0, 0.9523, 0.25], ["S", "8f", 0, 0.3867, 0.5743]], "relaxed_in": "r²SCAN+rVV10", "before_relaxation": {"source": "a calculated one from the Open Quantum Materials Database", "space_group": "Cmcm", "cell": {"a": 4.416, "b": 15.137, "c": 10.798}, "sites": [["Cs", "4c", 0, 0.2563, 0.25], ["Yb", "4a", 0, 0, 0], ["Ge", "4c", 0, 0.5228, 0.25], ["S", "4c", 0, 0.9523, 0.25], ["S", "8f", 0, 0.3893, 0.5785]]}}, "values": {"formation_energy_eV_per_atom": -1.397, "energy_above_hull_meV_per_atom": 99, "cohesive_energy_eV_per_atom": 4.12, "band_gap_eV": 0.0, "states_at_fermi_level_per_eV_per_atom": null, "unenhanced_sommerfeld_coefficient_mJ_per_K2_per_mol_of_atoms": null, "density_g_per_cm3": 4.62, "volume_Å3_per_atom": 28.45, "magnetic_order": "ferromagnetic", "kind_of_order_is_decided_in_this_method": false, "net_moment_μB_per_formula_unit": 0.17, "formation_energy_with_spin_orbit_eV_per_atom": -1.394, "band_gap_with_spin_orbit_eV": 0.0, "states_at_fermi_level_with_spin_orbit_per_eV_per_atom": null, "dimensions_of_bonding": 3, "is_polar": false, "nearest_neighbours_Å": {"Ge–S": 2.3, "Yb–S": 2.72, "Cs–S": 3.58}, "neighbours": {"Cs": "8 S (4 at 3.58, 2 at 3.60 and 2 at 3.89 Å) and 1 Ge at 3.80 Å [1 more S at 4.44 Å]", "Yb": "6 S (2 at 2.72 and 4 at 2.88 Å) [YbS₆ octahedron, angles 78 to 102°]", "Ge": "4 S (2 at 2.30 and 2 at 2.44 Å) [GeS₄, with angles of 104, 107 and 133°]", "S1": "2 Ge at 2.44 Å (133° apart), 2 Yb at 2.72 Å and 2 Cs at 3.60 Å", "S2": "1 Ge at 2.30 Å, 2 Yb at 2.88 Å and 3 Cs (2 at 3.58 and 1 at 3.89 Å)"}, "shortest_distances_of_other_pairs_Å": {"Yb–Ge": 3.46}, "lowest_mixture_of_other_formulas": [{"formula": "Cs2Ge2S5", "space_group": "C2/c", "share_of_atoms": 0.5, "formation_energy_eV_per_atom": -0.951, "structure_is_from": "the Materials Project"}, {"formula": "CsYb3S4", "space_group": "P6_3/mmc", "share_of_atoms": 0.444, "formation_energy_eV_per_atom": -2.295, "structure_is_by_analogy": true}, {"formula": "Ge", "share_of_atoms": 0.056}], "energy_above_that_mixture_meV_per_atom": 99}, "notes_on_the_results": {"notes": ["Through its 6 S, Yb shares edges with 2 Yb and 4 Ge, and corners with 2 Yb (Yb–S–Yb 151°). Through its 4 S, Ge shares edges with 4 Yb, and corners with 2 Ge (Ge–S–Ge 133°). That count leaves out Cs.", "The magnetic order is undecided, since the lowest states are too close to rank with confidence. DFT often gives a metal weak moments that the real one lacks, so this one's may not be real.", "No value is given for the states at the Fermi level or the Sommerfeld coefficient, since the states vary too steeply with energy there for an average to describe them."]}, "run_times": {"relaxation_and_ground_state": ["The learned potential PET-MAD, first guess at the structure, which DFT may not use (12 atoms): 10 s on 4 vCPUs (AMD EPYC).", "r²SCAN+rVV10 single point, 2 runs (12 atoms): 19 s (45 k-points, spin-polarised) and 26 s (96 k-points, light settings) on 4 vCPUs (Intel Xeon).", "r²SCAN+rVV10 single point, 11 runs (spin-polarised): from 11 s (12 atoms, 96 k-points, light settings) to 40 s (12 atoms, 288 k-points) on 16 vCPUs (Intel Xeon), summing to 4.2 min.", "r²SCAN+rVV10 relaxation, 3 runs (12 atoms, spin-polarised): from 37 s to 71 s (both of those: 288 k-points, 5 steps) on 16 vCPUs, summing to 2.5 min.", "r²SCAN+rVV10 single point with band energies (12 atoms, 288 k-points, bands at 140 k-points, spin-polarised): 48 s on 16 vCPUs (Intel Xeon).", "r²SCAN+rVV10 single point with density of states (12 atoms, 81 k-points, 648-point k-mesh for the density of states, spin-polarised): 27 s on 16 vCPUs (Intel Xeon).", "r²SCAN+rVV10+SOC single point with density of states (12 atoms, 81 k-points, 648-point k-mesh for the density of states): 2.1 min on 16 vCPUs (Intel Xeon).", "Together these used 2.8 vCPU-hours."]}}